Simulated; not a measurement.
{"formula": "Ta6FeGa2", "space_group": "P-62m", "property": "electric field gradients and quadrupole couplings", "method": {"name": "r²SCAN", "program": "dft", "known_error": "In our tests on 74 crystals, none a known magnet or with a U, 83 quadrupole couplings lay typically 10% from the measured ones, but small ones can be far off, and in four salts with nearly degenerate d orbitals Fe's Mössbauer splittings were mostly 1.6 to 3 times too large."}, "notes": ["The gradients are for atoms at rest. Vzz is the tensor's principal value of largest size. A coupling is the size of eQVzz/h, for the isotope's tabulated quadrupole moment Q (Stone, IAEA, INDC(NDS)-0833, 2021). A site's number counts its element's sites in the structure's order.", "Spin–orbit coupling is left out, which can move the gradients at and beside Ta. In our tests it moved some heavy elements' by next to nothing, and Bi's in Bi₂Se₃ by over half.", "The gradients are those of the magnetic state, whose order, uneven filling of the orbitals or slight distortion can give a site a gradient or an asymmetry that the structure's symmetry forbids. Where it makes a site's atoms differ, the largest is given. An NQR line leaves out the hyperfine field of that order, which would split it.", "The remaining notes are on the crystal's structure and ground state.", "r²SCAN puts the magnetic metals Cr, Fe and Co too low in energy beside many of their compounds, so one that has been made can seem unstable, most of all where that element is among its competing phases."], "caution": "Some of these results are doubtful; see the notes after them.", "values": {"sites": {"Ta1": {"Vzz_1e21_V_per_m2": 22.5, "asymmetry": 0.27, "isotope": "181Ta", "quadrupole_coupling_size_MHz": 1727, "highest_NQR_line_MHz": 367}, "Ta2": {"Vzz_1e21_V_per_m2": 8.6, "asymmetry": 0.77, "isotope": "181Ta", "quadrupole_coupling_size_MHz": 659, "highest_NQR_line_MHz": 132}, "Fe": {"Vzz_1e21_V_per_m2": 6.64, "asymmetry": 0.0}, "Ga": {"Vzz_1e21_V_per_m2": 5.84, "asymmetry": 0.0, "Vzz_axis": "along c", "isotope": "69Ga", "quadrupole_coupling_size_MHz": 24.1, "highest_NQR_line_MHz": 12.1}}}, "structure": {"cell": {"a": 7.205, "c": 3.293}, "sites": [["Ta", "3f", 0.407, 0, 0], ["Ta", "3g", 0.7466, 0, 0.5], ["Fe", "1a", 0, 0, 0], ["Ga", "2d", "1/3", "2/3", 0.5]], "relaxed_in": "r²SCAN", "starting_structure": "a calculated one from the Open Quantum Materials Database"}, "ground_state": {"method": "r²SCAN", "program": "dft", "energy_above_hull_meV_per_atom": 30, "magnetic_order": "ferromagnetic", "kind_of_order_is_decided_in_this_method": false}, "notes_on_the_results": {"notes": ["By Löwdin's projections, Ga's p orbital along the axis of Vzz holds 0.81 electrons, and the two across it 0.95 each on average. These counts move charge from anions to cations, so they compare only between sites with like neighbours, and to about 0.03 electron. In our tests an imbalance of under 0.2 electron followed the gradient poorly.", "At Ta1, Ta2 and Fe, a coarser mesh of k-points may change the gradient by up to a quarter, or by 0.04 × 10²¹ V/m² where it is small.", "The remaining notes are on the crystal's structure and ground state.", "The magnetic order is undecided, since the lowest states are too close to rank with confidence. DFT often gives a metal weak moments that the real one lacks, so this one's may not be real."]}, "run_times": {"this_property": ["r²SCAN single point with electric field gradients, 2 runs (9 atoms, spin-polarised): 57 s (1,539 k-points) and 2.5 min (3,600 k-points) on 16 vCPUs (AMD EPYC).", "r²SCAN single point (9 atoms, 720 k-points, spin-polarised): 2.8 min on 4 vCPUs (AMD EPYC).", "Together these used 66 vCPU-minutes."]}}